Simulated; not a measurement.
{"formula": "Sr2ScRh4Sb3", "space_group": "P-4m2", "property": "optical response and colour of a metal", "method": {"name": "r²SCAN", "program": "dft", "known_error": "In our tests on 21 metals, its reflectance near 633 nm missed the measured one by 4 percentage points in the median, but by 19 to 28 in copper, TiN and AuAl₂, and in an earlier test by 38 in VN."}, "notes": ["The spectrum is that of independent particles, without local fields or spin–orbit coupling. The free electrons' damping isn't calculated, but taken as 0.1 eV. The transitions between bands are smeared by 0.1 eV, and their lifetimes, which would smooth peaks and dips, are left out.", "A reflectance is a flat surface's at normal incidence, and the colour is that of its mirror reflection in daylight. They and ε are means over polarisations. The film is free-standing and has that mean ε, and the sunlight is AM1.5G. The sphere is far smaller than the wavelength, and a value for a range is a mean over photon energy. The dip is the lowest clear local minimum from 390 to 750 nm, and its place is only rough.", "The lowest plasmon is taken as the first energy at which ε₁ rises through zero with an ε₂ under 2, or under 5 if that zero is sharp. The strongest peak of energy loss can lie far higher. Over 8 eV ε₁ often grazes zero, so the plasmon can be many eV wide, and another zero could have counted. Its energy hasn't been tested against measurement."], "values": {"unscreened_plasma_energy_of_free_electrons_eV": 2.73, "least_unscreened_plasma_energy_over_polarisations_eV": 2.59, "polarisation_of_plasmon_and_onset": "none, as they are those of the mean ε", "lowest_plasmon_eV": 13.73, "interband_onset_eV": null, "reflectance_percent": {"450 nm": 44, "550 nm": 42, "633 nm": 46, "650 nm": 47}, "permittivity_at_633_nm": {"ε1": 3.1, "ε2": 11}, "dip_in_reflectance": {"wavelength_nm": 570, "reflectance_percent": 42}, "interband_ε2": {"0.5 eV": 54, "0.75 eV": 39, "1 eV": 28, "1.25 eV": 17, "1.5 eV": 15, "2 eV": 11, "3 eV": 13, "5 eV": 6.1}, "colour_CIELAB": {"L*": 72, "a*": 2, "b*": -1, "C*": 2}, "sunlight_absorbed_by_an_opaque_piece_percent": 50, "daylight_through_a_10_nm_film_percent": 34, "width_of_hyperbolic_range_eV": 0.0, "absorption_of_a_small_sphere_in_water_um2_per_um3": {"400 to 700 nm": 17, "700 to 1350 nm": 7.6}, "mean_interband_ε2_from_800_to_2500_nm": 29}, "structure": {"cell": {"a": 4.396, "c": 11.236}, "sites": [["Sr", "2g", 0, 0.5, 0.2561], ["Sc", "1a", 0, 0, 0], ["Rh", "1c", 0.5, 0.5, 0.5], ["Rh", "1d", 0, 0, 0.5], ["Rh", "2g", 0, 0.5, 0.8632], ["Sb", "1b", 0.5, 0.5, 0], ["Sb", "2g", 0, 0.5, 0.6302]], "relaxed_in": "r²SCAN", "starting_structure": "a calculated one from the Alexandria database"}, "ground_state": {"method": "r²SCAN", "program": "dft", "energy_above_hull_meV_per_atom": 48, "magnetic_order": "none"}, "notes_on_the_results": {"notes": ["The free electrons' plasma energy is 2.73 eV (2.8 across c and 2.6 along c). The mean ε₁ first rises through zero at 1.47 eV, but with an ε₂ of 15 that is too damped to count as a plasmon. The lowest zero that is sharp, or has little loss, is the plasmon at 13.73 eV.", "Up to 8 eV, the mean ε₂ of the transitions between bands has a local peak of 13 at 2.9 eV. It is already over 1 at 0.3 eV, the lowest energy that is looked at, so no onset is given. A clear window, in which it stays under 1 just above the plasmon, is looked for only where the plasmon lies under 5 eV.", "At 633 nm, by axis, ε is 8.1 + 11i across c and −6.8 + 8.8i along c. Depending on the polarisation, it reflects 39% across c and 61% along c, a contrast of 22 points.", "The absorption of a small sphere of it in water has no strong, clear peak between 0.5 and 5 eV, but rises to 64 μm² per μm³ by 5 eV. The sphere's plasmon needs ε₁ near −3.5 and a small ε₂.", "From 1.13 eV to 2.19 eV, ε₁ is negative for one polarisation and positive for another, and that is the widest of several such stretches. But to count as hyperbolic it has to be larger in size than ε₂ in both, and no such range is 0.05 eV wide. Within that stretch it comes nearest at 1.96 eV, where ε is 8.1 + 11i across c and −6.7 + 8.8i along c."]}, "run_times": {"this_property": ["r²SCAN single point with independent-particle optics (10 atoms, 294 k-points, 147-point k-mesh for the optics, 171 bands, k·p interpolation between the k-points): 1.7 min on 4 vCPUs (AMD EPYC)."]}}